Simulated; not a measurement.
{"formula": "K2Se2O7", "space_group": "C2/c", "property": "large polarons", "method": {"name": "r²SCAN, by Fröhlich's model and Feynman's solution of it, from the band masses, the Born charges and the vibrations at Γ", "program": "dft", "known_error": "In our tests on six simple semiconductors and halides, the electrons' coupling lay within 20% of the value that follows from measurements in five (listed by Devreese, arXiv:cond-mat/0004497) and was half of it in CuCl (whose measured phonon we took from memory), and holes, edges of d or f bands and compounds of Pb, Bi or Po weren't tested."}, "notes": ["Spin–orbit coupling is left out. Where an edge is made of the levels of Se, other than s levels, it can change that carrier's mass severalfold, and the other values change with the mass.", "Masses are in electron masses, at the polar phonons' energy from each band edge, and α is the Fröhlich coupling. The model leaves out short-range forces, which can trap a carrier whatever its α.", "Here k is in the reciprocal vectors of the cell that is given.", "The remaining notes are on the crystal's structure and ground state.", "The gap in r²SCAN is typically 20 to 30% too narrow, by our tests."], "caution": "The crystal's structure or ground state is in some doubt; see the notes after the results.", "structure": {"cell": {"a": 12.833, "b": 7.536, "c": 7.499, "beta": 93.84}, "sites": [["K", "8f", 0.1454, 0.1469, 0.3668], ["Se", "8f", 0.1064, 0.321, 0.8717], ["O", "4e", 0, 0.5655, 0.25], ["O", "8f", 0.0557, 0.1988, 0.0216], ["O", "8f", 0.1632, 0.2001, 0.7279], ["O", "8f", 0.174, 0.4889, 0.9462]], "relaxed_in": "r²SCAN", "starting_structure": "a calculated one from the Materials Project"}, "values": {"electron_frohlich_coupling": 4.18, "electron_polaron_binding_meV": 157, "electron_polaron_mass_m_e": 2.1, "hole_frohlich_coupling": 21.6, "hole_polaron_binding_meV": null, "hole_polaron_mass_m_e": null, "mean_longitudinal_polar_phonon_meV": 36}, "ground_state": {"method": "r²SCAN", "program": "dft", "energy_above_hull_meV_per_atom": 0, "magnetic_order": "none"}, "notes_on_the_results": {"notes": ["ε∞ is 2.50 and ε₀ is 5.94, and 1/ε∞ − 1/ε₀, as a mean over directions, is 0.231. The longitudinal polar modes that screen most lie between 15 and 118 meV. One mean stands for them only roughly.", "Electrons, at Γ: the conductivity mass is 0.75, and α uses ⟨√m⟩² = 0.74. Summed over the polar modes, α is 4.18, and with a mean phonon of 35 meV the length √(ħ/2mω) is 12.0 Å. The polaron is bound by 157 meV, and its mass is 2.1.", "Holes, at the zone-boundary point k = (0.5, 0.5, 0): the conductivity mass is 15, and α uses ⟨√m⟩² = 20. Summed over the polar modes, α is 21.62, and with a mean phonon of 37 meV the length √(ħ/2mω) is 2.3 Å. The polaron is bound by 1910 meV, and its mass is 130000. With the band's anisotropy, the coupling adds to the polaron's mass, to first order, as α = 31.75 would in a round band. By direction and band, the masses run from about 4.2 to 540 or more, so one mass stands for them only roughly. The polaron's binding and mass count as no value, since so strongly coupled a carrier may well trap itself and hop, which a large polaron's model doesn't describe.", "Each band within 0.12 eV of an edge is calculated out to 0.4 Å⁻¹ from it, and interpolated smoothly between the calculated directions. The conductivity mass is from the carriers' mean squared speed in those bands, by Boltzmann's weights. Their kT is set to two fifths of the phonons' energy, so that a parabolic band's current would be carried at that energy.", "For the coupling and the range of masses, a band is taken as a parabola in each direction, which understates α and the polaron's mass where it flattens further out. Where it doesn't reach the phonons' energy, the parabola is fitted where it comes nearest to that, and is rough. In the coupling, a split-off band counts by its Boltzmann factor at 300 K, or is left out if it's over 0.04 eV away and flat in some direction. A polaron's mass is the conductivity mass times the factor that Feynman's whole solution gives for the ellipsoid that best fits its band.", "The remaining notes are on the crystal's structure and ground state.", "Learned potentials relaxed some other structures of this formula and put them higher, and DFT didn't calculate them, so one may still be lower."]}, "run_times": {"this_property": ["r²SCAN DFPT Γ-point phonons, permittivity and Born charges with their ground state (22 atoms, 3×3×3 k-mesh, further k-points of its own for the field's response): 54 s on 16 vCPUs (AMD EPYC).", "r²SCAN single point with band energies, 2 runs (22 atoms, 3×3×3 k-mesh): 17 s (bands at 105 k-points) and 17 s (bands at 189 k-points) on 16 vCPUs (AMD EPYC).", "r²SCAN single point with band energies (22 atoms, 3×3×3 k-mesh, bands at 17 k-points): 15 s on 4 vCPUs (AMD EPYC).", "Together these used 24 vCPU-minutes."]}}